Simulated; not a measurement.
{"formula": "CdCr2S4", "space_group": "Fd-3m", "property": "the electronic and static permittivities, Born charges and optical vibrations at Γ", "method": {"name": "the dielectric response, starting from the crystal as relaxed in r²SCAN", "program": "our DFT code", "run_in": "r²SCAN, with HSE06's ε∞", "as_run": ["Our DFT code calculated the vibrations at Γ and the Born charges in r²SCAN, from the forces and the Berry phases with atoms moved, for the relaxed crystal, in its magnetic order. Perturbation theory here doesn't take that functional with spin, so the electronic permittivity is HSE06's, on the same structure. In our tests HSE06's electronic permittivity was 5% below the measured one in MnO, and 7 to 25% below PBEsol+U's in four oxides."], "by_quantity": ["birefringence: HSE06, on the structure from r²SCAN, of the electrons alone, at long wavelengths; in size", "electronic permittivity: HSE06, on the structure from r²SCAN", "refractive index: HSE06, on the structure from r²SCAN, of the electrons alone, at long wavelengths"], "in_general": "Perturbation theory gives the electronic permittivity and, except in most magnets, the Born charges. Where it can't take the ground state's functional, another stands in. Harmonic vibrations give the ions' part. Against measurements, r²SCAN's electronic permittivity was typically 5% off (HSE06's 2%), at worst 31% high or 66% low, and the top frequency 3%. Across 120 crystals, r²SCAN's static permittivity was typically 4% off below 20, and 21% above. Our DFT code gives the electrons' response and force constants. A repeat uses VASP. Our own scripts take slopes where runs give only forces or Berry phases, impose symmetry and sum rules, find the modes, and apply Gonze and Lee's formulas."}, "notes": ["Our DFT code calculated the vibrations at Γ and the Born charges in r²SCAN, from the forces and the Berry phases with atoms moved, for the relaxed crystal, in its magnetic order. Perturbation theory here doesn't take that functional with spin, so the electronic permittivity is HSE06's, on the same structure. In our tests HSE06's electronic permittivity was 5% below the measured one in MnO, and 7 to 25% below PBEsol+U's in four oxides."], "structure": {"origin_choice": 2, "cell": {"a": 10.284}, "sites": [["Cd", "8a", 0.125, 0.125, 0.125], ["Cr", "16d", 0.5, 0.5, 0.5], ["S", "32e", 0.2652, 0.2652, 0.2652]], "relaxed_in": "r²SCAN", "starting_structure": "a measured one from the Crystallography Open Database"}, "values": {"electronic_permittivity": "7.31 (in HSE06, on the structure from r²SCAN)", "static_permittivity": 10.3, "refractive_index": "2.704 (in HSE06, on the structure from r²SCAN)", "birefringence": "0 (in HSE06, on the structure from r²SCAN)", "lowest_optical_vibration_at_Γ_in_cm⁻¹": "96 (in r²SCAN)", "highest_vibration_at_Γ_without_the_longitudinal_shift_in_cm⁻¹": "387 (in r²SCAN)", "highest_vibration_at_Γ_with_the_longitudinal_shift_in_cm⁻¹": 387}, "notes_on_the_results": {"notes": ["Electronic permittivity ε∞, with the ions held: 7.31. Well below the gap and above the vibrations, the mean gives a refractive index of 2.704.", "Born charges in e, as means over directions: Cd +2.29, Cr +2.28 (principal values +1.49, +1.49 and +3.88), S −1.72.", "Static permittivity, with the ions free and the cell held: 10.3. Of the 3.01 that the ions add to the mean, 1.77 comes from the vibration at 312 cm⁻¹ (kinetic energy 51% Cr and 49% S), 0.66 from that at 103 cm⁻¹ (53% Cd, 24% S and 23% Cr) and 0.36 from that at 367 cm⁻¹ (66% S and 33% Cr). The polar vibrations' mean frequency, weighted by what each adds and taken over inverse squares, is 185 cm⁻¹.", "Optical vibrations at Γ, without the longitudinal shift, in cm⁻¹: 96 (×3), 103* (×3), 131 (×3), 207 (×2), 231 (×3), 246* (×3), 251 (×2), 274 (×3), 292 (×2), 294 (×3), 304, 312* (×3), 340 (×3), 367* (×3), 376, 387. Those marked * are infrared-active. The lowest one's kinetic energy is 92% Cd, and the highest one's 100% S. With the field that a long polar wave brings, the polar vibrations reach 384 cm⁻¹ at most, so the highest frequency is still the 387 of one that isn't polar.", "For comparison, the crystal was relaxed again and calculated wholly in PBEsol, with a U of 2.8 eV on Cr. Its volume there is 1.7% smaller. That gives a mean electronic permittivity of 9.35 and a static one of 11.6, with the lowest vibration at 95 cm⁻¹."]}, "run_times": {"this_calculation": ["Our DFT code, r²SCAN finite-difference Γ-point phonons with their ground state (14 atoms, 5×5×5 k-mesh, spin-polarised): 84 s on 16 vCPUs (Intel Xeon).", "Our DFT code, r²SCAN single point with Berry-phase polarisation, 2 runs (14 atoms, 5×5×5 k-mesh, spin-polarised): 1.9 to 3.8 min each on 4 vCPUs (Intel Xeon).", "Our DFT code, r²SCAN single point with Berry-phase polarisation, 3 runs (14 atoms, 5×5×5 k-mesh, spin-polarised): 47 s to 1.7 min each on 16 vCPUs, summing to 4.2 min.", "Our DFT code, HSE06 single point (14 atoms, 3×3×3 k-mesh, spin-polarised): 1.8 min on 16 vCPUs (Intel Xeon).", "Our DFT code, HSE06 DFPT permittivity and Born charges with their ground state (14 atoms, 3×3×3 k-mesh, 6×6×6 k-mesh for the field's response in a reduced basis, 2×2×2 k-mesh for the exact exchange in that response, spin-polarised): 8.6 min on 32 vCPUs (Intel Xeon).", "Our DFT code, PBEsol+U single point, 2 runs (14 atoms, spin-polarised): 20 s (4×4×4 k-mesh) and 30 s (5×5×5 k-mesh) on 4 vCPUs (AMD EPYC).", "Our DFT code, PBEsol+U relaxation (14 atoms, 4×4×4 k-mesh, spin-polarised, 4 steps): 61 s on 4 vCPUs (AMD EPYC).", "Our DFT code, PBEsol+U single point with band energies, 3 runs (14 atoms, 5×5×5 k-mesh, spin-polarised): from 27 s (bands at 6 k-points) to 35 s (bands at 21 k-points) on 4 vCPUs, summing to 94 s.", "Our DFT code, PBEsol+U DFPT Γ-point phonons, permittivity and Born charges with their ground state (14 atoms, 5×5×5 k-mesh, 8×8×8 k-mesh for the field's response in a reduced basis, spin-polarised): 6.3 min on 16 vCPUs (Intel Xeon).", "Together these used 8.8 vCPU-hours."]}}